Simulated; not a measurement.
{"formula": "Ni2VGa", "space_group": "P4/mmm", "property": "relaxed structure and formation energy", "method": {"name": "r²SCAN", "program": "dft", "known_error": "On magnetic metals in our tests, it missed measured formation enthalpies by 0.08 eV per atom and volumes by 2% on average. Its competing phases and elements may have used any of our builds. Put on one zero, their energies agreed within 0.13 meV per atom in nine of ten, but about one magnetic run in fifty ended in another state."}, "notes": ["A learned potential took the relaxation's first steps, and DFT finished it. No distortion of lower symmetry was looked for, except any that an order of spins or orbitals brings, so the crystal may be unstable against one.", "The hull is built from a list of measured and predicted phases of these elements, in the same method. Most of those were relaxed by a learned potential and then loosely by DFT, which in a few left the potential's cell as it was.", "In our tests the cohesive energies of 22 transition metals missed by 0.4 eV per atom on average, and a compound carries its elements' errors in proportion.", "The states at the Fermi level are averaged over about 0.1 eV.", "r²SCAN can give a metal moments that are too large, or that the real one lacks, and can choose the wrong order."], "caution": "Some of these results are doubtful; see the notes after them.", "values": {"formation_energy_eV_per_atom": -0.264, "energy_above_hull_meV_per_atom": 55, "cohesive_energy_eV_per_atom": 4.47, "band_gap_eV": 0.0, "states_at_fermi_level_per_eV_per_atom": 0.48, "unenhanced_sommerfeld_coefficient_mJ_per_K2_per_mol_of_atoms": 1.14, "density_g_per_cm3": 8.21, "volume_Å3_per_atom": 12.03, "magnetic_order": "ferromagnetic", "kind_of_order_is_decided_in_this_method": true, "net_moment_μB_per_formula_unit": 2.22, "dimensions_of_bonding": 3, "is_polar": false, "nearest_neighbours_Å": {"Ni–Ga": 2.49, "Ni–V": 2.56}, "neighbours": {"Ni": "4 Ga at 2.49 Å, 4 V at 2.56 Å and 4 Ni at 2.70 Å [cuboctahedron]", "V": "8 Ni at 2.56 Å and 4 V at 2.70 Å [cuboctahedron]", "Ga": "8 Ni at 2.49 Å and 4 Ga at 2.70 Å [cuboctahedron]"}, "shortest_distances_of_other_pairs_Å": {"V–Ga": 3.3}, "lowest_mixture_of_other_formulas": [{"formula": "VNiGa", "space_group": "P6_3/mmc", "share_of_atoms": 0.6, "formation_energy_eV_per_atom": -0.346, "structure_is_from": "Alexandria"}, {"formula": "VNi6Ga", "space_group": "P4/mmm", "share_of_atoms": 0.4, "formation_energy_eV_per_atom": -0.279, "structure_is_from": "the Materials Project"}], "energy_above_that_mixture_meV_per_atom": 55}, "measured": ["Measured on VGaNi2 (Fm-3m): volume 12.23 Å³/atom (diffraction)."], "structure": {"cell": {"a": 2.703, "c": 6.59}, "sites": [["Ni", "2g", 0, 0, 0.2588], ["V", "1c", 0.5, 0.5, 0], ["Ga", "1d", 0.5, 0.5, 0.5]], "relaxed_in": "r²SCAN", "before_relaxation": {"source": "a calculated one from the Alexandria database", "space_group": "P4/mmm", "cell": {"a": 2.641, "c": 6.99}, "sites": [["Ni", "2g", 0, 0, 0.2538], ["V", "1c", 0.5, 0.5, 0], ["Ga", "1d", 0.5, 0.5, 0.5]]}}, "notes_on_the_results": {"notes": ["The formation energy is relative to ferromagnetic fcc Ni, bcc V and α-Ga.", "Another structure of this formula, one built by analogy with a form of Ni₂MnGa, in space group I4/mmm, lies 44 meV per atom below the crystal. That structure has a formation energy of −0.308 eV per atom and 12.0 Å³ per atom, and is listed with 4 atoms in its primitive cell. On its own mesh of k-points, that structure's gap is zero in r²SCAN.", "Another structure of this formula, a measured one (COD 1522462) in space group Fm-3m, lies 40 meV per atom below the crystal."]}, "run_times": {"relaxation_and_ground_state": ["The learned potential PET-OMat, first guess at the structure, which DFT may not use (4 atoms): 7 s on 4 vCPUs (Intel Xeon).", "r²SCAN single point, 35 runs: from 5 s (4 atoms, 800 k-points, light settings) to 47 s (8 atoms, 384 k-points, spin-polarised, light settings) on 4 vCPUs (Intel Xeon), summing to 9.2 min.", "r²SCAN single point, 5 runs (spin-polarised): from 5 s (8 atoms, 400 k-points, light settings) to 28 s (8 atoms, 2,268 k-points) on 16 vCPUs, summing to 66 s.", "r²SCAN relaxation, 4 runs (4 atoms, 768 k-points, spin-polarised): from 15 s to 44 s (both of those: 7 steps) on 4 vCPUs (Intel Xeon), summing to 1.9 min.", "r²SCAN relaxation, 12 runs: from 6 s (8 atoms, 392 k-points, spin-polarised, 4 steps) to 27 s (4 atoms, 4,332 k-points, spin-polarised, 4 steps) on 16 vCPUs, summing to 2.9 min.", "r²SCAN single point with band energies (4 atoms, 4,332 k-points, bands at 378 k-points, spin-polarised): 32 s on 16 vCPUs (Intel Xeon).", "Together these used 2.0 vCPU-hours."]}}